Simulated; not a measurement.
{"formula": "LaP", "space_group": "Fm-3m", "property": "relaxed structure and ground state", "method": {"name": "SCAN", "program": "VASP 6.6.1", "in_general": "The crystal is relaxed with density functional theory in VASP, a plane-wave PAW code, using SCAN, a meta-GGA functional, with spin. DFT starts from a learned potential's guess (PET-MAD or PET-OMat) where that lies near the starting structure, and from the starting structure too where the guess goes far. A few collinear magnetic orders are tried wherever a moment survives, and the relaxation keeps the starting symmetry unless such an order lowers it. All this is at 0 K, for perfectly ordered crystals, without zero-point energy, spin–orbit coupling, a Hubbard U or long-range dispersion forces. VASP gives the energies, forces and stresses, and our own optimiser moves the atoms and the cell, with the stress corrected for the finite cutoff."}, "structure": {"cell": {"a": 6.065}, "sites": [["La", "4a", 0, 0, 0], ["P", "4b", 0.5, 0.5, 0.5]], "relaxed_in": "SCAN", "starting_structure": "a measured one from the Crystallography Open Database", "before_relaxation": {"space_group": "Fm-3m", "cell": {"a": 6.025}, "sites": [["La", "4a", 0, 0, 0], ["P", "4b", 0.5, 0.5, 0.5]]}}, "values": {"volume_Å3_per_atom": 27.89, "density_g_per_cm3": 5.06, "formation_energy_eV_per_atom": -1.8, "band_gap_eV": 0.11, "least_direct_gap_eV": 0.36, "magnetic_order": "none"}, "measured": ["Measured at an unlisted temperature: a = 6.025 Å (Meng and Ren, Journal of Solid State Chemistry 95, 346, 1991; COD 1538844). The relaxed volume is 2.0% larger."], "notes_on_the_results": {"notes": ["Relaxed LaP: space group Fm-3m, 2 atoms in the primitive cell, 27.89 Å³ per atom, 5.06 g/cm³", "Neighbours: La has 6 P at 3.03 Å [LaP₆ octahedron]. P has 6 La at 3.03 Å.", "Formation energy: −1.800 eV per atom, from double hcp La (space group P6_3/mmc) and black P (space group Cmce; measured enthalpies usually start from red P or else from white P, which lies higher).", "Magnetism: no moments survive from a start with parallel spins.", "Band gap (SCAN): 0.11 eV, indirect, from Γ to X. The least direct gap is 0.36 eV, at X."]}, "run_times": {"this_calculation": ["VASP, SCAN single point, 3 runs (2 atoms): from 23 s (7×7×7 k-mesh) to 35 s (1,024 k-points) on 4 vCPUs, summing to 84 s.", "The learned potential PET-OMat, finite-difference Hessian to precondition DFT's relaxation (2 atoms): 5 s on 4 vCPUs (AMD EPYC).", "VASP, SCAN relaxation (2 atoms, 6×6×6 k-mesh, 2 steps): 38 s on 4 vCPUs (AMD EPYC).", "VASP, SCAN single point with band energies (2 atoms, 7×7×7 k-mesh, bands at 94 k-points): 80 s on 4 vCPUs (AMD EPYC).", "Together these used 14 vCPU-minutes."]}}